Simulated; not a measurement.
{"formula": "Mn2SnO4", "space_group": "Imma", "property": "band gap", "method": {"name": "HSE06, without phonons or spin–orbit coupling, but for the values that name the coupling", "program": "dft", "known_error": "In our tests on eight chalcogenides of divalent manganese, HSE06 missed the measured gap by 0.3 eV on average, and was about 1 eV too narrow in the one oxide."}, "notes": ["The least direct gap is taken within one spin.", "HSE06 can hold up moments and open a false gap in a compound that is really a metal, as many with one d electron or a mixed valence are.", "That is with the moments along c, and is only an estimate, since a magnet's band edges may be other states in the two methods.", "The remaining notes are on the crystal's structure and ground state.", "r²SCAN+U can choose the wrong magnetic order, or give one to a crystal that really has none."], "structure": {"cell": {"a": 6.212, "b": 6.318, "c": 8.986}, "sites": [["Mn", "4c", 0.25, 0.25, 0.25], ["Mn", "4e", 0, 0.25, 0.6401], ["Sn", "4a", 0, 0, 0], ["O", "8h", 0, 0.0138, 0.2268], ["O", "8i", 0.2257, 0.25, 0.0011]], "relaxed_in": "r²SCAN+U (U = 1.7 eV on Mn)", "starting_structure": "a calculated one from the Alexandria database"}, "values": {"band_gap_eV": 1.32, "gap_type": "between opposite spins", "valence_top_at": "Γ", "conduction_bottom_at": "Γ", "least_direct_gap_eV": 1.64, "least_direct_gap_at": "Γ", "band_gap_with_spin_orbit_eV": 1.32, "sizes_of_the_largest_moments_within_atomic_spheres_μB": {"Mn": 4.24}}, "ground_state": {"method": "r²SCAN+U", "program": "dft", "energy_above_hull_meV_per_atom": 0, "band_gap_eV": 0.4, "band_gap_with_spin_orbit_eV": 0.4, "magnetic_order": "ferrimagnetic"}, "notes_on_the_results": {"notes": ["The valence top is in the spin of the positive moments, and the conduction bottom in the other.", "Spin–orbit coupling doesn't change the gap in r²SCAN+U on this structure, and so is taken not to change HSE06's."]}, "run_times": {"this_property": ["HSE06 single point with band energies (14 atoms, 48 k-points, bands at 3 k-points, spin-polarised): 46 s on 16 vCPUs (AMD EPYC)."]}}